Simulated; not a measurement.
{"reaction": "[Fe(H₂O)₆]²⁺ + C₂H₂N₃⁻ ⇌ [Fe(C₂H₂N₃)(H₂O)₅]⁺ + H₂O", "what": "Binding of C₂H₂N₃⁻, to give Fe(II) with 1 × 1,2,4-triazole, at a net charge of +1", "ligand": {"name": "1,2,4-triazole", "as_a_neutral_molecule": "C₂H₃N₃", "SMILES_without_its_movable_protons,_and_with_its_donors_numbered": "c1[n:3]c[n-:1][n:2]1"}, "about": "An equilibrium in water at 25 °C and infinite dilution, of the sort that decides what wet etches, cleans and polishes dissolve and keep in solution. A complex here has one central atom, and is given in its lowest form found, with whatever number of bound waters that has. Ions and ligands are crossed to fill series, so many of these species would really precipitate, polymerise or react further, or form too slowly to be seen, and none of that is considered.", "series": ["Binding of C₂H₂N₃⁻, to give M(II) with 1 × 1,2,4-triazole, at a net charge of +1", "Binding of L, with a charge of −1, to give Fe(II) with 1 × L, at a net charge of +1", "Binding of C₂H₂N₃⁻, to give Fe(II) with n × 1,2,4-triazole, at a net charge of +2 − n"], "method": {"solvent": "There are two models of the water, both inside a continuum. The fuller one gives each solute 12 explicit outer waters, beyond any that are bound to its centre. The other has no outer waters. The continuum has no hydrogen bonds, and hydrates small or highly charged ions too weakly, so without outer waters a reaction that neutralises charge is often too favourable by many powers of ten.", "structures": "The learned potential OrbMol-v2, with a cheap continuum and corrections from DFT, searched the number of bound waters, the donors, the protons' places, the shape and the conformation. The lowest forms were then relaxed in B3LYP-D4 by PySCF, in C-PCM water with SMD's radii, with def2-SVP on H to F, def2-TZVP on heavier atoms (less the main groups' f functions), and diffuse functions on N, chalcogens and halogens. They were ranked by their free energy in ωB97M-V, the main method, less 8 kJ/mol for each bound water, which is our estimate of its gain from outer waters. The lowest was given outer waters, as were any close second and any likely form with one or two more bound waters, which may last only among outer ones. The lowest of those was then taken, by that method and the potential's vibrations, or by DFT's own where those were in doubt. It's used in every method. The model with no outer waters uses the form from which that cluster was begun, which needn't be its own lowest. Except under its clusters, a species is described below as it is with no outer waters.", "outer_waters": "The learned potential searched about 250 arrangements of the outer waters on that form, and B3LYP-D4 relaxed the whole of the likeliest cluster in which the solute keeps its protons and ligands. Its vibrations are from one-sided differences of DFT's forces, less the potential's estimate of their anharmonic error. A solute X has the chemical potential of X(H₂O)₁₂, less that of (H₂O)₁₂ at a twelfth of the liquid's concentration. One minimum so stands for the liquid's many arrangements. Bound waters may come off as it relaxes, which leaves more than 12 outer ones, and those further ones are subtracted at water's own chemical potential. The solute's conformation isn't searched again among the waters, so it may keep an inner hydrogen bond that they would really open. A free ligand, or an ion with only water's ligands, usually has the mean of two or three independent searches. Any CCSD(T) value with outer waters is ωB97M-V's, plus what CCSD(T) changes in the reaction without them, in which each proton is for this counted as H₃O⁺ less H₂O. There is none if a species has another form among the waters.", "free_energies": "All methods share the terms for nuclear motion: a rigid rotor with B3LYP-D4's unscaled harmonic vibrations, from differences of its forces, with Grimme's free-rotor entropy for modes under about 100 cm⁻¹. Small imaginary wavenumbers, which waters' nearly free turns often give, count as real. The terms include the spin's multiplicity and the symmetry number, which for a complex and its clusters is that of its donors on the nearest ideal polyhedron, halved if it's chiral and its ligand isn't. A linear complex has the whole molecule's, if that is larger. Other forms, conformers and orbital degeneracy aren't counted. Solutes are at 1 mol/L, and water is the pure liquid.", "energies": "Final energies are single points by PySCF, in the def2-TZVPD basis with density fitting, in SMD's continuum of water at 25 °C, with SMD18's radii for Br and I and at least 2 Å for each metal. Elements past Kr have def2's scalar-relativistic core potentials, and there is no other relativity, no spin–orbit coupling and no counterpoise correction. The second continuum is C-PCM, with 1.2 times the van der Waals radii (1.32 Å for H, and at least 2.4 Å for metals) and no surface tensions. The values in a vacuum are on the same structures. There most ions with two or more negative charges don't bind their last electrons, which only the basis holds in. Open shells are unrestricted. Several fillings of the centre's open shell were tried where its levels lie close.", "water": "With outer waters, a water molecule's chemical potential is the step from (H₂O)₁₂ to (H₂O)₁₃, by the means of about 16 searches of each. Without them, it's that of one molecule in the continuum, at 55.34 mol/L.", "properties": "Charges, spins and Wiberg's bond orders are of ωB97M-V's orbitals in SMD, in intrinsic atomic orbitals that are built on the free atoms' Hartree–Fock orbitals. The frontier levels are that calculation's too, where the lowest empty one is often a diffuse state, and the dipole is about the centre of mass.", "tests": "Of 464 species that were searched again with twice the starts, 13 came out over 14 kJ/mol lower with outer waters, which is 2.5 powers of ten in a constant, and 13 as much higher. The largest fall was 25 kJ/mol. Of 925 searches of outer waters on ions that had several, 1 ended over 25 kJ/mol above their middle one, or the lower of two. Such a stray is left out, but wouldn't be noticed in a complex with a ligand, which nearly always has only one. In 189 reactions with no outer waters, ωB97M-V/def2-QZVPPD was 2.9 kJ/mol from the main method on average (4.2% of their free energies' mean size). In 189 reactions with no outer waters, ωB97M-V by Psi4 was 0.9 kJ/mol from the main method on average (1.3% of their free energies' mean size).", "runs": "The runs below include those on rival forms, whose warnings needn't apply to the forms that are used."}, "results": [{"model": "with 12 outer waters", "equation": "[Fe(H₂O)₆]²⁺ + C₂H₂N₃⁻ ⇌ [Fe(C₂H₂N₃)(H₂O)₅]⁺ + H₂O", "known_error": "Against 553 binding constants that were measured, or follow from measured constants, ωB97M-V's values with 12 outer waters were 2.5 powers of ten off on average (50% of their mean size), with a mean error of +1.8. The other methods' average misses were: PBE0-D3(BJ) 3.3, r²SCAN-D4 2.9, CCSD(T) 2.5 (on 131). Between like-charged cases that differ only in the ion or the ligand, the 2741 changes were off by 67% of their measured mean size, and 92% of the 1754 of a power of ten or more had the right sign. Within one oxidation state, the 2708 changes were off by 67% of their measured mean size, and 92% of the 1736 of a power of ten or more had the right sign. The check of ωB97M-V, whose marks were 2 powers of ten, 50% and 85%, was missed. For the 270 with a ligand that we class, like this one, as binding by one donor, the mean error was +0.3, with a standard deviation of 1.9. For the 137 with this case's charges, the mean error was +1.3, with a standard deviation of 2.0. For the 8 with this ion, the mean error was +4.6, with a standard deviation of 3.8. Too few have this ligand to give an error for those.", "scatter": "Independent searches of one solute's outer waters scatter by about 6 kJ/mol, which here is a standard deviation of about 1.3 in the value.", "log₁₀ K of binding": {"ωB97M-V": 4.8, "PBE0-D3(BJ)": 5.5, "r²SCAN-D4": 5.3}, "agreement": "The 3 methods agree in sign, and span 0.7, or 15% of ωB97M-V's value. They share the structures and the model of the water, whose errors aren't in that spread."}, {"model": "with no outer waters", "equation": "[Fe(H₂O)₆]²⁺ + C₂H₂N₃⁻ ⇌ [Fe(C₂H₂N₃)(H₂O)₅]⁺ + H₂O", "known_error": "Against 553 binding constants that were measured, or follow from measured constants, ωB97M-V's values with no outer waters were 9.3 powers of ten off on average (185% of their mean size), with a mean error of +9.3. The other methods' average misses were: PBE0-D3(BJ) 10.0, r²SCAN-D4 10.1, LC-ωPBE-D3(BJ) 10.4, CCSD(T) 9.1 (on 188). Between like-charged cases that differ only in the ion or the ligand, the 2741 changes were off by 121% of their measured mean size, and 93% of the 1754 of a power of ten or more had the right sign. Within one oxidation state, the 2708 changes were off by 120% of their measured mean size, and 93% of the 1736 of a power of ten or more had the right sign. The check of ωB97M-V, whose marks were 2 powers of ten, 50% and 85%, was missed. For the 270 with a ligand that we class, like this one, as binding by one donor, the mean error was +6.9, with a standard deviation of 5.1. For the 137 with this case's charges, the mean error was +7.7, with a standard deviation of 4.2. For the 8 with this ion, the mean error was +8.9, with a standard deviation of 8.7. Too few have this ligand to give an error for those.", "log₁₀ K of binding": {"ωB97M-V": 8.1, "PBE0-D3(BJ)": 9.4, "r²SCAN-D4": 9.1, "LC-ωPBE-D3(BJ)": 9.5}, "agreement": "The 4 methods agree in sign, and span 1.4, or 17% of ωB97M-V's value. They share the structures and the model of the water, whose errors aren't in that spread.", "in_another_continuum": {"ωB97M-V in C-PCM": 10.5}}], "free_energy's_parts_kJ_per_mol": {"ωB97M-V energy in a vacuum": -840.9, "ωB97M-V SMD solvation": 774.5, "B3LYP-D4 nuclear motion, with spin and symmetry": 20.1, "total with no outer waters": -46.3, "ωB97M-V change to the model with outer waters": 18.8, "total with 12 outer waters": -27.5}, "species": [{"species": "[Fe(H₂O)₆]²⁺", "spin": "quintet", "spins_tried": ["quintet"], "ωB97M-V_⟨S²⟩": 6.005, "coordination_number": 6, "shape": "octahedral", "bonds_to_the_centre": [{"donor": "H₂O", "B3LYP-D4_lengths_Å": [2.141, 2.148, 2.154, 2.154, 2.155, 2.157], "ωB97M-V_bond_orders": [0.17, 0.17, 0.16, 0.16, 0.16, 0.16]}], "ωB97M-V_charges_e": {"Fe": 1.45, "H₂O, on average": 0.09}, "ωB97M-V_spin_on_the_centre": 3.8, "most_positive_proton": {"on": "O", "ωB97M-V_charge_e": 0.437, "B3LYP-D4_bond_length_Å": 0.971}, "ωB97M-V_levels_eV": {"highest filled": -8.986, "lowest empty": 0.289}, "ωB97M-V_dipole_D": 6.34, "ωB97M-V_SMD_solvation_energy_kJ_per_mol": -913.9, "B3LYP-D4_zero_point_energy_kJ_per_mol": 380.4, "symmetry_number": 24, "searched": {"relaxations by the learned potential": 264, "constitutions ranked by DFT": 10, "forms that DFT began to relax": 6}, "other_forms": [{"form": "[Fe(H₂O)₅]²⁺", "spin": "quintet", "shape": "trigonal bipyramidal", "donors": {"H₂O": 5}, "free_energy_above_it_with_no_outer_waters_kJ_per_mol": {"ωB97M-V": 20.1, "PBE0-D3(BJ)": 16.0, "r²SCAN-D4": 21.0, "LC-ωPBE-D3(BJ)": 14.2}}], "its_clusters_with_outer_waters": [{"hydrogen_bonds_given_to_the_outer_waters": 12, "hydrogen_bonds_taken_from_them": 2, "ωB97M-V_charge_on_them_e": 0.67, "B3LYP-D4_bonds_to_the_centre_Å": {"H₂O": [2.131, 2.146, 2.166, 2.175, 2.197, 2.209]}, "ωB97M-V_chemical_potential_less_that_with_no_outer_waters_kJ_per_mol": -25.3}, {"hydrogen_bonds_given_to_the_outer_waters": 11, "hydrogen_bonds_taken_from_them": 3, "ωB97M-V_charge_on_them_e": 0.6, "B3LYP-D4_bonds_to_the_centre_Å": {"H₂O": [2.154, 2.155, 2.157, 2.172, 2.178, 2.193]}, "ωB97M-V_chemical_potential_less_that_with_no_outer_waters_kJ_per_mol": -16.6}, {"hydrogen_bonds_given_to_the_outer_waters": 12, "hydrogen_bonds_taken_from_them": 3, "ωB97M-V_charge_on_them_e": 0.61, "B3LYP-D4_bonds_to_the_centre_Å": {"H₂O": [2.089, 2.152, 2.157, 2.18, 2.237, 2.241]}, "ωB97M-V_chemical_potential_less_that_with_no_outer_waters_kJ_per_mol": -15.1}]}, {"species": "C₂H₂N₃⁻", "spin": "singlet", "ωB97M-V_most_negative_donor's_charge_e": -0.59, "ωB97M-V_levels_eV": {"highest filled": -8.718, "lowest empty": 1.542}, "ωB97M-V_dipole_D": 2.23, "ωB97M-V_SMD_solvation_energy_kJ_per_mol": -270.0, "B3LYP-D4_zero_point_energy_kJ_per_mol": 122.0, "symmetry_number": 2, "searched": {"relaxations by the learned potential": 132, "constitutions ranked by DFT": 1, "forms that DFT began to relax": 1}, "its_clusters_with_outer_waters": [{"hydrogen_bonds_given_to_the_outer_waters": 0, "hydrogen_bonds_taken_from_them": 5, "ωB97M-V_charge_on_them_e": -0.41, "ωB97M-V_chemical_potential_less_that_with_no_outer_waters_kJ_per_mol": -3.3}, {"hydrogen_bonds_given_to_the_outer_waters": 0, "hydrogen_bonds_taken_from_them": 5, "ωB97M-V_charge_on_them_e": -0.39, "ωB97M-V_chemical_potential_less_that_with_no_outer_waters_kJ_per_mol": -5.6}, {"hydrogen_bonds_given_to_the_outer_waters": 0, "hydrogen_bonds_taken_from_them": 5, "ωB97M-V_charge_on_them_e": -0.4, "ωB97M-V_chemical_potential_less_that_with_no_outer_waters_kJ_per_mol": -9.1}]}, {"species": "[Fe(C₂H₂N₃)(H₂O)₅]⁺", "spin": "quintet", "spins_tried": ["quintet"], "ωB97M-V_⟨S²⟩": 6.006, "coordination_number": 6, "shape": "octahedral", "opposite_each_other": ["H₂O and H₂O", "H₂O and H₂O", "H₂O and ring N (like atom 1) of C₂H₂N₃"], "bonds_to_the_centre": [{"donor": "ring N (like atom 1) of C₂H₂N₃", "B3LYP-D4_lengths_Å": [2.089], "ωB97M-V_bond_orders": [0.25]}, {"donor": "H₂O", "B3LYP-D4_lengths_Å": [2.169, 2.172, 2.173, 2.182, 2.224], "ωB97M-V_bond_orders": [0.15, 0.16, 0.15, 0.14, 0.14]}], "ωB97M-V_charges_e": {"Fe": 1.42, "C₂H₂N₃": -0.76, "H₂O, on average": 0.07}, "ωB97M-V_spin_on_the_centre": 3.79, "most_positive_proton": {"on": "O", "ωB97M-V_charge_e": 0.434, "B3LYP-D4_bond_length_Å": 0.971}, "ωB97M-V_levels_eV": {"highest filled": -8.671, "lowest empty": 0.472}, "ωB97M-V_dipole_D": 16.51, "ωB97M-V_SMD_solvation_energy_kJ_per_mol": -378.6, "B3LYP-D4_zero_point_energy_kJ_per_mol": 447.4, "symmetry_number": 4, "searched": {"relaxations by the learned potential": 528, "constitutions ranked by DFT": 70, "forms that DFT began to relax": 12}, "other_forms": [{"form": "[Fe(C₂H₃N₃)(OH)(H₂O)₄]⁺", "spin": "quintet", "shape": "octahedral", "donors": {"ring N (like atom 1) of C₂H₃N₃": 1, "H₂O": 4, "OH": 1}, "the_ligands'_movable_protons_are_on": {"ring N (like atom 3)": 1}, "free_energy_above_it_with_no_outer_waters_kJ_per_mol": {"ωB97M-V": 11.7, "PBE0-D3(BJ)": 12.8, "r²SCAN-D4": 5.0, "LC-ωPBE-D3(BJ)": 8.7}}, {"form": "[Fe(C₂H₃N₃)(OH)(H₂O)₃]⁺", "spin": "quintet", "shape": "trigonal bipyramidal", "donors": {"ring N (like atom 1) of C₂H₃N₃": 1, "OH": 1, "H₂O": 3}, "the_ligands'_movable_protons_are_on": {"ring N (like atom 3)": 1}, "free_energy_above_it_with_no_outer_waters_kJ_per_mol": {"ωB97M-V": 14.7, "PBE0-D3(BJ)": 11.6, "r²SCAN-D4": 9.6, "LC-ωPBE-D3(BJ)": 5.5}}], "B3LYP-D4_harmonic_wavenumbers_cm⁻¹": "24 45 52 72 90 97 105 113 124 127 135 138 145 152 179 210 215 233 274 287 303 307 329 341 375 389 402 504 527 531 537 559 669 704 890 894 907 991 1031 1089 1185 1215 1314 1333 1424 1529 1575 1576 1577 1580 1582 3206 3236 3241 3748 3752 3755 3757 3808 3822 3827 3830 3833", "B3LYP-D4_atoms_Å": "Fe 0.000 0.000 0.000; C -2.174 -1.123 -3.323; N -2.100 -2.402 -2.883; C -1.403 -2.272 -1.742; N -1.066 -1.002 -1.491; N -1.569 -0.254 -2.520; H -2.678 -0.822 -4.243; H -1.129 -3.094 -1.080; O 1.043 1.156 1.510; O 0.342 -1.774 1.224; O 1.924 -0.265 -0.972; O -1.807 0.409 1.136; O -0.366 1.785 -1.274; H 1.468 1.983 1.232; H 1.697 0.702 2.066; H 1.052 -1.739 1.885; H 0.476 -2.607 0.744; H 2.549 0.473 -0.885; H 1.873 -0.451 -1.924; H -1.751 1.162 1.747; H -2.606 0.563 0.606; H -0.938 1.322 -1.948; H -0.913 2.484 -0.885", "forms_compared_with_outer_waters": {"about": "Each is from its own search, and as DFT left it. Their free energies are by ωB97M-V and the learned potential's vibrations, and are unsure by about 10 kJ/mol. ", "forms": [{"form": "[Fe(C₂H₂N₃)(H₂O)₅]⁺", "spin": "quintet", "shape": "octahedral", "donors": {"ring N (like atom 1) of C₂H₂N₃": 1, "H₂O": 5}, "free_energy_kJ_per_mol": 0}, {"form": "[Fe(C₂H₃N₃)(OH)(H₂O)₄]⁺", "spin": "quintet", "shape": "octahedral", "donors": {"ring N (like atom 1) of C₂H₃N₃": 1, "H₂O": 4, "OH": 1}, "the_ligands'_movable_protons_are_on": {"ring N (like atom 3)": 1}, "free_energy_kJ_per_mol": 12}]}, "its_clusters_with_outer_waters": [{"hydrogen_bonds_given_to_the_outer_waters": 9, "hydrogen_bonds_taken_from_them": 7, "ωB97M-V_charge_on_them_e": 0.23, "B3LYP-D4_bonds_to_the_centre_Å": {"ring N (like atom 1) of C₂H₂N₃": [2.114], "H₂O": [2.171, 2.175, 2.179, 2.206, 2.247]}, "ωB97M-V_chemical_potential_less_that_with_no_outer_waters_kJ_per_mol": -15.2}], "the_first_cluster's_B3LYP-D4_atoms_Å": "Fe 0.000 0.000 0.000; C -2.189 -0.849 -3.443; N -1.977 -2.154 -3.171; C -1.284 -2.109 -2.016; N -1.078 -0.862 -1.601; N -1.665 -0.036 -2.527; H -2.731 -0.486 -4.316; H -0.925 -2.983 -1.473; O 1.072 1.054 1.614; O 0.505 -1.926 0.885; O 1.850 -0.006 -1.136; O -1.777 0.178 1.241; O -0.507 1.963 -0.968; H 1.909 1.452 1.279; H 1.303 0.416 2.327; H 0.890 -1.791 1.779; H 1.199 -2.374 0.345; H 2.479 0.669 -0.788; H 1.657 0.234 -2.087; H -1.678 1.013 1.766; H -2.573 0.329 0.673; H -0.978 1.608 -1.757; H -1.186 2.505 -0.485; O -1.659 1.297 5.076; H -0.925 1.322 5.708; H -1.650 0.383 4.707; O 1.143 0.549 -3.654; H 0.176 0.561 -3.538; H 1.393 1.479 -3.876; O -1.552 -1.102 3.703; H -2.055 -1.912 3.879; H -1.773 -0.832 2.782; O 1.974 3.128 -4.086; H 1.378 3.666 -4.629; H 1.836 3.443 -3.160; O -2.457 3.317 0.345; H -3.092 2.604 0.132; H -2.129 3.104 1.245; O 1.165 -1.022 3.397; H 0.226 -1.112 3.691; H 1.720 -1.345 4.122; O -3.687 0.918 -0.566; H -3.181 0.700 -1.377; H -4.570 0.539 -0.692; O 1.573 3.653 -1.422; H 0.775 3.081 -1.271; H 1.317 4.543 -1.136; O 2.405 -2.699 -0.932; H 3.298 -2.894 -0.609; H 2.394 -1.728 -1.098; O 3.134 2.058 0.124; H 4.062 2.303 0.255; H 2.712 2.782 -0.402; O -1.126 2.444 2.634; H -0.223 2.146 2.392; H -1.278 2.132 3.559; O -2.773 -4.357 -4.621; H -3.608 -4.649 -4.227; H -2.501 -3.560 -4.080"}], "run_times": ["a search by a learned potential (OrbMol-v2, with a cheap continuum), with single points by B3LYP-D4 in C-PCM water in PySCF, 4 runs (3 to 23 atoms): 18 to 666 s each on 8 vCPUs (AMD EPYC).", "relaxation of the likeliest forms by B3LYP-D4 in C-PCM water, in PySCF, 4 runs (19 to 23 atoms): 346 to 2,984 s each on 8 vCPUs (AMD EPYC).", "a search by a learned potential (OrbMol-v2, with a cheap continuum), with single points and forces by B3LYP-D4 in C-PCM water in PySCF, 3 runs (22 to 26 atoms): 222 to 1,333 s each on 8 vCPUs (AMD EPYC).", "relaxation of the likeliest forms by B3LYP-D4 in C-PCM water, in PySCF, 2 runs (3 to 7 atoms): 17 to 32 s each on 4 vCPUs (AMD EPYC).", "vibrations by B3LYP-D4 in C-PCM water, in PySCF, 2 runs (3 to 7 atoms): 5 to 80 s each on 4 vCPUs (AMD EPYC).", "def2-TZVPD single points in PySCF, in four functionals in SMD water, and in ωB97M-V also in C-PCM and a vacuum, 13 runs (3 to 23 atoms): 11 to 1,228 s each on 4 vCPUs (AMD EPYC, Intel Xeon).", "vibrations by B3LYP-D4 in C-PCM water, in PySCF, 6 runs (16 to 23 atoms): 232 to 923 s each on 16 vCPUs (AMD EPYC, Intel Xeon).", "a search of outer waters by a learned potential (OrbMol-v2, with a cheap continuum), 8 runs (43 to 59 atoms): 600 to 1,490 s each on 32 vCPUs (AMD EPYC, Intel Xeon).", "relaxation with outer waters by B3LYP-D4 in C-PCM water, in PySCF, 6 runs (43 to 55 atoms): 467 to 2,263 s each on 16 vCPUs (AMD EPYC, Intel Xeon).", "vibrations with outer waters by B3LYP-D4 in C-PCM water, in PySCF, 16 runs (43 to 59 atoms): 1,155 to 2,580 s each on 32 vCPUs (AMD EPYC, Intel Xeon).", "def2-TZVPD single points in PySCF, in three functionals in SMD water, 6 runs (43 to 55 atoms): 516 to 1,349 s each on 16 vCPUs (AMD EPYC, Intel Xeon).", "relaxation of the likeliest forms by B3LYP-D4 in C-PCM water, in PySCF (26 atoms): 431 s on 16 vCPUs (Intel Xeon).", "relaxation with outer waters by B3LYP-D4 in C-PCM water, in PySCF, 2 runs (59 atoms): 1,234 to 1,372 s each on 32 vCPUs (AMD EPYC).", "def2-TZVPD single points in PySCF, in three functionals in SMD water, 2 runs (59 atoms): 1,203 to 1,243 s each on 32 vCPUs (AMD EPYC, Intel Xeon)."]}